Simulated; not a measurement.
{"formula": "Na2CeYS4", "space_group": "P2/m", "property": "Bader charges", "method": {"name": "r²SCAN, with Bader's analysis of the density", "program": "our DFT code", "known_error": "In our tests on over 100 crystals, our DFT code's and VASP's mean charges of an element differed by 0.01 e in the median, and by about 0.3 e at most, in perchlorates, where our DFT code's match a calculation with all the electrons."}, "notes": ["A Bader charge is not an oxidation state: in a salt it's usually smaller, and in an alloy it also counts how the atoms share the space.", "Our own script averages the atoms' charges, and gives any maximum of the density on a bond between two like atoms of a non-metal or metalloid to those atoms.", "The remaining notes are on the crystal's structure and ground state.", "r²SCAN leaves the 4f electron of trivalent Ce at the Fermi level, which can make an insulator a metal. A partly filled 4f shell has several states in r²SCAN, and a calculation can end in one that is up to 0.1 eV per atom above the lowest.", "Beside the open 4f shell of trivalent Ce, Eu or Yb, the gap in r²SCAN usually opens at the 4f levels, and was 4 to 8 times too narrow in our tests on five oxides.", "r²SCAN can choose the wrong magnetic order, or give one to a crystal that really has none."], "caution": "The crystal's structure or ground state is in some doubt; see the notes after the results.", "values": {"mean_charges_e": {"Na": 0.87, "Ce": 1.87, "Y": 2.04, "S": -1.41}, "mean_basin_volumes_Å3": {"Na": 9.5, "Ce": 20.0, "Y": 14.6, "S": 34.1}}, "structure": {"cell": {"a": 7.06, "b": 4.071, "c": 7.024, "beta": 109.54}, "sites": [["Na", "1a", 0, 0, 0], ["Na", "1e", 0.5, 0.5, 0], ["Ce", "1f", 0, 0.5, 0.5], ["Y", "1g", 0.5, 0, 0.5], ["S", "2m", 0.2538, 0, 0.7335], ["S", "2n", 0.265, 0.5, 0.2703]], "relaxed_in": "r²SCAN", "starting_structure": "a calculated one from the Alexandria database"}, "ground_state": {"method": "r²SCAN", "program": "our DFT code", "energy_above_hull_meV_per_atom": 7, "magnetic_order": "ferromagnetic", "kind_of_order_is_decided_in_this_method": false}, "notes_on_the_results": {"notes": ["The remaining notes are on the crystal's structure and ground state.", "The magnetic order is undecided, since the lowest states are too close to rank with confidence.", "The gap depends on the order: in r²SCAN and on the same k-points, another state, with opposed spins and no net moment, has a gap that is 0.09 eV wider."]}, "run_times": {"this_property": ["Our DFT code, r²SCAN single point with Bader charges (8 atoms, 240 k-points, spin-polarised): 28 s on 16 vCPUs (AMD EPYC)."]}}